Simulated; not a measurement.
{"formula": "InCrO3", "space_group": "Pnma", "property": "relaxed structure and formation energy", "method": {"name": "r²SCAN+U (U = 1 eV on Cr)", "program": "dft", "known_error": "On oxides and halides with a U in our tests, it missed measured formation enthalpies by 0.03 eV per atom and volumes by 1% on average. Its competing phases and elements may have used any of our builds. Put on one zero, their energies agreed within 0.13 meV per atom in nine of ten, but about one magnetic run in fifty ended in another state."}, "notes": ["A learned potential took the relaxation's first steps, and DFT finished it. No distortion of lower symmetry was looked for, except any that an order of spins or orbitals brings, so the crystal may be unstable against one.", "The hull is built from a list of measured and predicted phases of these elements, in the same method. Most of those were relaxed by a learned potential and then loosely by DFT, which in a few left the potential's cell as it was.", "The energies of the metals with a U, and of O₂, F₂ and Cl₂, each have a shift that is fitted to measured formation enthalpies.", "A label such as O1 counts that element's sites, in the structure's order.", "The formation energy is relative to tetragonal In, Cr's fitted energy and O₂'s fitted energy.", "Our list of phases has no other structure of this formula, so none was compared.", "In our tests on oxides, the gap in r²SCAN with a U missed measured ones by 0.5 eV on average, and was about as often too wide as too narrow.", "r²SCAN+U can choose the wrong magnetic order, or give one to a crystal that really has none."], "values": {"formation_energy_eV_per_atom": -2.118, "energy_above_hull_meV_per_atom": 39, "band_gap_eV": 1.99, "gap_is_direct": false, "least_direct_gap_eV": 2.18, "density_g_per_cm3": 6.78, "volume_Å3_per_atom": 10.52, "magnetic_order": "antiferromagnetic", "kind_of_order_is_decided_in_this_method": true, "net_moment_μB_per_formula_unit": 0.0, "dimensions_of_bonding": 3, "is_polar": false, "nearest_neighbours_Å": {"Cr–O": 1.97, "In–O": 2.14}, "neighbours": {"In": "8 O (6 at 2.14 to 2.42 and 2 at 2.73 Å) [1 more O at 3.19 Å]", "Cr": "6 O (2 at 1.97, 2 at 1.98 and 2 at 2.03 Å) [CrO₆ octahedron, angles 86 to 94°]", "O1": "2 Cr at 2.03 Å and 2 In at 2.14 and 2.18 Å", "O2": "2 Cr at 1.97 and 1.98 Å and 3 In (1 at 2.15, 1 at 2.42 and 1 at 2.73 Å)"}, "shortest_distances_of_other_pairs_Å": {"In–Cr": 3.02, "In–In": 3.58, "Cr–Cr": 3.73}, "lowest_mixture_of_other_formulas": [{"formula": "Cr2O3", "space_group": "R-3c", "share_of_atoms": 0.5, "formation_energy_eV_per_atom": -2.375, "structure_is_from": "the Materials Project"}, {"formula": "In2O3", "space_group": "Ia-3", "share_of_atoms": 0.5, "formation_energy_eV_per_atom": -1.94, "structure_is_from": "the Materials Project"}], "energy_above_that_mixture_meV_per_atom": 39}, "structure": {"cell": {"a": 5.37, "b": 7.573, "c": 5.172}, "sites": [["In", "4c", 0.0612, 0.25, 0.4794], ["Cr", "4a", 0, 0, 0], ["O", "4c", 0.4415, 0.25, 0.6255], ["O", "8d", 0.1955, 0.5666, 0.6919]], "relaxed_in": "r²SCAN+U (U = 1 eV on Cr)", "before_relaxation": {"source": "a calculated one from the Materials Project", "space_group": "Pnma", "cell": {"a": 5.45, "b": 7.73, "c": 5.247}, "sites": [["In", "4c", 0.0611, 0.25, 0.4772], ["Cr", "4a", 0, 0, 0], ["O", "4c", 0.4416, 0.25, 0.6279], ["O", "8d", 0.1978, 0.5688, 0.6945]]}}, "measured": ["The measured magnetic order is antiferromagnetic, in a C-type pattern, at 1.5 K, by neutron diffraction, on a polycrystal (Ding et al., arXiv:1702.04523, 2017).", "The measured ordered moment of its Cr atoms is 2.5 μB, at 1.5 K, by neutron diffraction, on a polycrystal (Ding et al., arXiv:1702.04523, 2017).", "The measured Néel temperature is 93 K, from susceptibility and heat capacity (quoted by Ding et al., arXiv:1702.04523, 2017).", "A real order can be non-collinear, or repeat over a longer distance than any of the few arrangements that are calculated.", "An ordered moment that is measured by neutrons includes the orbital part, and in an antiferromagnet is lowered by zero-point fluctuations of the spins, while a calculated one is the spin within a sphere."], "notes_on_the_results": {"notes": ["Through its 8 O, In shares faces with 2 Cr, edges with 4 In and 4 Cr, and corners with 6 In and 2 Cr. Through its 6 O, Cr shares faces with 2 In, edges with 4 In, and corners with 2 In and 6 Cr (Cr–O–Cr 138 to 141°).", "The relaxed crystal is itself among the listed phases, one from the Materials Project, and the Materials Project or the COD lists a sample in its space group.", "Occupations of the d shells' natural orbitals, out of 1 for each spin, with U = 1 eV on Cr: Cr, majority 0.99, 0.98 × 2, 0.30 × 2 and minority 0.25, 0.23, 0.10, 0.09, 0.08.", "The band gap is indirect, from the zone-boundary point k = (0.5, 0, 0.5) to Γ. The least direct gap lies at Γ. Here k is in the reciprocal axes of the conventional cell."]}, "run_times": {"relaxation_and_ground_state": ["r²SCAN+U single point, 11 runs (20 atoms): from 9 s (54 k-points, light settings) to 54 s (200 k-points, spin-polarised) on 4 vCPUs, summing to 3.6 min.", "r²SCAN+U single point, 14 runs (spin-polarised): from 6 s (20 atoms, 54 k-points, light settings) to 54 s (40 atoms, 32 k-points, light settings) on 16 vCPUs, summing to 3.5 min.", "r²SCAN+U relaxation (20 atoms, 54 k-points, spin-polarised, 6 steps): 36 s on 4 vCPUs (Intel Xeon 6975P-C).", "r²SCAN+U relaxation (20 atoms, 54 k-points, spin-polarised, 5 steps): 12 s on 16 vCPUs (AMD EPYC).", "r²SCAN+U single point with band energies, 3 runs (20 atoms, 200 k-points, spin-polarised): from 17 s (bands at 10 k-points) to 48 s (bands at 101 k-points) on 16 vCPUs, summing to 85 s.", "Together these used 99 vCPU-minutes."]}}